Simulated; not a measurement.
{"material": "amorphous Si₇₆B₂₄ oxide", "family": "silicate glasses and oxynitrides", "design": {"base": "Si", "second": "B", "second_percent": 24, "third": null, "third_percent": 0, "fourth": null, "fourth_percent": 0, "nitrogen": 0}, "nominal_atomic_percent": {"B": 8.33, "O": 65.28, "Si": 26.39}, "method": "One cell of this glass, which learned potentials quenched from the melt and DFT then relaxed. One cell's values scatter about the glass's. Springs kept the hot anions from pairing. So fast a quench leaves more disorder than a real glass has, and the composition may really crystallise or unmix. VASP then calculated the cells in r²SCAN+rVV10 at one k-point, without spin. A cell counts as relaxed if no force is over 0.15 eV/Å. A learned potential proposes how the ions follow a strain or a field, and directions in which it slides are pinned. That can leave one cell's modulus a fifth too high. The moduli are Voigt's averages, an upper bound. Neighbours are counted within 1.32 times the cation's usual distance to its three nearest anions, and their means are over the cations. The mean bond length averages each kind of bond's median. The formation energy is from the elements' crystals and molecules, whose runs had their own cutoff and k-meshes, with no correction. The electrons' responses are plain r²SCAN's. The spectrum is of independent electrons on a finer mesh, with the empty bands raised by HSE06's shift. Tauc's line is fitted where α is 30,000 to 200,000 per cm, and no gap is given where it ends well below the cells' lowest transitions. The index is at 633 nm, from ε∞ in a finite field, with that spectrum's dispersion.", "check_against_measurements": {"summary": "Against measurements on dense films and bulk glasses of oxides and oxynitrides, this method's mean error, and its root-mean-square error in a change, were: density 1% low and 5% (45 cases); Young's modulus 18% low and 21% (29 cases); index 1% high and 3% (34 cases); dielectric constant κ 3% low and 37% (76 cases); Tauc gap 13% low and 23% (31 cases, and 1 with no value). Over amorphous materials of all sorts, they were 1% high and 2% for 50 bond lengths, and 1% high and 13% for 53 coordination numbers. No formation energy or thermal conductivity was compared.", "properties": {"density": {"bar": "met", "least_change_taken_as_resolved": "12%"}, "Young's modulus": {"bar": "missed, with an error in a change of 21% (23% among films), against a bar of 11% and 64% for predicting no change", "least_change_taken_as_resolved": "26%"}, "refractive index": {"bar": "missed, with an error in a change of 4.1% among films, against a bar of 3.5% and 19% for predicting no change", "least_change_taken_as_resolved": "7%"}, "dielectric constant κ": {"bar": "missed, with an error in a change of 37% (45% among films), against a bar of 15% and 90% for predicting no change", "least_change_taken_as_resolved": "57%"}, "Tauc gap": {"bar": "missed, with an error in a change of 23%, against a bar of 9% and 39% for predicting no change", "least_change_taken_as_resolved": "26%"}, "mean bond length": {"bar": "missed, with an error in a change of 2.7% among films, against a bar of 2% and 22% for predicting no change", "least_change_taken_as_resolved": "4%"}, "mean coordination number": {"bar": "missed, with an error in a change of 13% (15% among films), against a bar of 10% and 69% for predicting no change", "least_change_taken_as_resolved": "17%"}}}, "atoms_in_the_cell": {"B": 8, "O": 64, "Si": 26}, "density_g_per_cm3": 2.231, "youngs_modulus_gpa": 66.378, "mean_coordination": 3.765, "mean_bond_length_angstrom": 1.572, "formation_energy_ev_per_atom": -2.893, "static_dielectric_constant": 3.819, "refractive_index": 1.479, "tauc_gap_ev": 8.305, "bulk_modulus_gpa": 41.215, "shear_modulus_gpa": 26.948, "electronic_dielectric_constant": 2.164, "hse06_gap_between_levels_at_gamma_ev": 7.412, "failures": [], "structure_from_the_learned_potential": {"cubic_cell_side_angstrom": 11.115, "positions_angstrom": {"B": [[1.103, 5.391, 10.741], [5.662, 9.259, 7.792], [2.593, 5.072, 7.478], [2.901, 3.202, 1.974], [5.321, 11.007, 0.858], [7.622, 2.46, 9.377], [3.566, 1.609, 0.241], [3.121, 8.866, 10.392]], "O": [[5.075, 2.474, 8.349], [6.929, 4.565, 4.292], [1.737, 10.79, 5.588], [1.554, 8.553, 4.123], [4.324, 8.526, 10.949], [2.344, 9.713, 11.108], [8.426, 10.055, 9.751], [2.384, 5.88, 10.81], [3.192, 6.274, 7.746], [9.07, 7.612, 10.0], [4.51, 8.585, 7.485], [8.455, 4.929, 6.441], [0.887, 4.027, 10.812], [10.91, 9.427, 10.622], [5.041, 10.598, 2.148], [5.379, 2.633, 3.284], [3.404, 7.816, 2.321], [0.514, 1.099, 3.724], [2.077, 3.443, 3.045], [10.967, 4.424, 2.038], [5.869, 0.472, 4.655], [8.531, 11.008, 5.409], [7.421, 3.708, 1.888], [0.035, 6.225, 10.622], [0.492, 1.957, 1.212], [0.158, 4.272, 4.597], [3.218, 1.096, 4.074], [8.367, 8.376, 5.185], [0.81, 10.569, 1.757], [1.974, 8.402, 6.695], [9.575, 0.522, 1.988], [4.523, 2.415, 5.785], [2.876, 3.917, 8.157], [1.656, 4.964, 6.501], [6.514, 10.71, 0.247], [8.385, 3.063, 8.414], [4.871, 6.235, 0.738], [3.494, 4.267, 1.41], [2.636, 8.388, 9.227], [10.732, 9.346, 5.89], [3.132, 1.952, 1.489], [1.477, 2.316, 5.815], [9.512, 3.063, 0.31], [9.879, 9.625, 3.516], [5.979, 4.323, 6.767], [4.461, 0.609, 0.087], [9.598, 5.357, 8.74], [5.834, 10.058, 8.89], [10.586, 3.547, 7.058], [6.496, 6.683, 5.767], [6.973, 1.825, 6.5], [3.161, 2.261, 10.217], [8.931, 9.133, 1.082], [7.304, 1.151, 9.259], [7.475, 10.286, 2.897], [4.553, 4.445, 10.063], [7.837, 2.09, 4.02], [5.984, 8.239, 1.911], [1.563, 6.089, 3.196], [5.841, 8.889, 4.385], [0.932, 8.042, 1.55], [6.688, 9.118, 6.914], [8.548, 5.404, 0.091], [7.165, 3.173, 10.463]], "Si": [[9.377, 9.627, 5.055], [9.584, 6.107, 10.16], [8.956, 10.17, 2.304], [3.922, 3.245, 9.185], [0.936, 4.608, 3.233], [5.67, 2.737, 6.87], [1.219, 9.257, 5.552], [3.073, 7.898, 7.76], [6.057, 9.526, 2.901], [6.906, 3.255, 3.343], [7.367, 0.993, 5.145], [0.701, 3.728, 6.024], [6.798, 8.252, 5.545], [6.985, 10.786, 9.794], [9.24, 4.211, 7.665], [0.06, 0.778, 2.211], [11.004, 3.371, 0.798], [4.616, 7.737, 1.231], [1.745, 1.081, 4.79], [9.331, 9.064, 10.628], [0.925, 9.407, 0.665], [4.704, 1.609, 4.386], [3.81, 5.196, 0.155], [6.986, 5.149, 5.801], [8.116, 3.878, 0.444], [1.86, 7.638, 2.823]]}}, "structure_relaxed_by_dft": {"cubic_cell_side_angstrom": 11.107, "positions_angstrom": {"B": [[1.106, 5.398, 10.735], [5.66, 9.25, 7.791], [2.589, 5.065, 7.466], [2.908, 3.195, 1.981], [5.313, 10.992, 0.857], [7.608, 2.469, 9.375], [3.554, 1.596, 0.238], [3.13, 8.864, 10.387]], "O": [[5.057, 2.46, 8.341], [6.91, 4.552, 4.304], [1.737, 10.779, 5.581], [1.563, 8.547, 4.118], [4.332, 8.527, 10.952], [2.349, 9.716, 11.096], [8.426, 10.064, 9.737], [2.392, 5.875, 10.823], [3.191, 6.263, 7.74], [9.058, 7.616, 9.985], [4.514, 8.569, 7.481], [8.44, 4.931, 6.447], [0.88, 4.034, 10.786], [10.908, 9.427, 10.611], [5.03, 10.589, 2.151], [5.378, 2.621, 3.269], [3.413, 7.794, 2.321], [0.505, 1.103, 3.722], [2.076, 3.445, 3.047], [10.964, 4.42, 2.02], [5.863, 0.467, 4.652], [8.528, 10.996, 5.41], [7.432, 3.716, 1.896], [0.042, 6.238, 10.619], [0.499, 1.957, 1.204], [0.14, 4.262, 4.587], [3.211, 1.095, 4.061], [8.356, 8.365, 5.168], [0.808, 10.565, 1.754], [1.983, 8.396, 6.693], [9.564, 0.532, 1.982], [4.518, 2.418, 5.768], [2.855, 3.91, 8.155], [1.654, 4.957, 6.484], [6.514, 10.697, 0.254], [8.371, 3.064, 8.408], [4.89, 6.226, 0.73], [3.517, 4.257, 1.422], [2.644, 8.368, 9.227], [10.728, 9.324, 5.886], [3.127, 1.945, 1.487], [1.477, 2.315, 5.805], [9.503, 3.058, 0.294], [9.873, 9.622, 3.511], [5.962, 4.322, 6.78], [4.455, 0.599, 0.08], [9.605, 5.347, 8.743], [5.832, 10.046, 8.891], [10.576, 3.543, 7.054], [6.481, 6.681, 5.774], [6.962, 1.825, 6.498], [3.139, 2.246, 10.206], [8.928, 9.134, 1.076], [7.277, 1.161, 9.264], [7.468, 10.281, 2.899], [4.543, 4.426, 10.054], [7.835, 2.085, 4.018], [5.993, 8.236, 1.914], [1.558, 6.083, 3.192], [5.826, 8.885, 4.388], [0.942, 8.039, 1.545], [6.685, 9.122, 6.905], [8.556, 5.409, 0.1], [7.15, 3.193, 10.457]], "Si": [[9.373, 9.613, 5.052], [9.584, 6.114, 10.153], [8.947, 10.168, 2.301], [3.901, 3.23, 9.175], [0.928, 4.603, 3.228], [5.655, 2.735, 6.866], [1.225, 9.245, 5.549], [3.079, 7.885, 7.757], [6.05, 9.523, 2.906], [6.902, 3.252, 3.342], [7.363, 0.991, 5.145], [0.692, 3.723, 6.014], [6.789, 8.246, 5.541], [6.978, 10.784, 9.789], [9.231, 4.208, 7.664], [0.059, 0.784, 2.206], [10.997, 3.366, 0.78], [4.629, 7.725, 1.233], [1.742, 1.08, 4.782], [9.328, 9.067, 10.612], [0.932, 9.406, 0.664], [4.699, 1.605, 4.373], [3.82, 5.183, 0.164], [6.968, 5.146, 5.81], [8.113, 3.884, 0.446], [1.866, 7.628, 2.821]]}}, "run_times": ["melt and quench on the learned potential PET-MAD-S 1.6, 6 runs (98 atoms): 2,999 to 7,248 s each on 4 vCPUs (AMD EPYC, Intel Xeon).", "r²SCAN+rVV10 relaxation in VASP, 6 runs (98 atoms): 194 to 592 s each on 16 vCPUs (AMD EPYC, Intel Xeon).", "r²SCAN response to a field in VASP, 4 runs (98 atoms): 731 to 890 s each on 16 vCPUs (Intel Xeon).", "r²SCAN response to a field in VASP (again, by damped steps, as the Born charges had missed their sum rule), 2 runs (98 atoms): 1,344 to 1,503 s each on 16 vCPUs (AMD EPYC, Intel Xeon).", "r²SCAN+rVV10 force constants in VASP, 4 runs (98 atoms): 401 to 591 s each on 16 vCPUs (AMD EPYC, Intel Xeon).", "r²SCAN+rVV10 elastic constants in VASP, 6 runs (98 atoms): 582 to 1,104 s each on 16 vCPUs (AMD EPYC, Intel Xeon).", "HSE06 levels in VASP, 4 runs (98 atoms): 85 to 225 s each on 16 vCPUs (AMD EPYC).", "r²SCAN optical spectrum in VASP, 4 runs (98 atoms): 361 to 467 s each on 16 vCPUs (AMD EPYC, Intel Xeon)."]}